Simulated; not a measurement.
{"formula": "Na2ZnV2O7", "space_group": "P-42_1m", "property": "infrared spectrum", "method": {"name": "r²SCAN, from the harmonic vibrations at Γ and the Born charges", "program": "dft", "known_error": "In our tests of r²SCAN on 200 measured infrared and Raman lines of 41 crystals, half of the frequencies were within 1.6% and nine in ten within 7%, soft ones worst, but no intensity was compared with a measurement."}, "notes": ["By symmetry, the optical modes are 10A1 + 7B1, seen in Raman spectra alone; 10B2 + 18E, seen in both Raman and infrared spectra; and 6A2, seen in neither.", "Only a few kinds of bond are examined in naming a mode's motion, so it may also stretch others.", "The lines are at their harmonic, transverse frequencies, and a negative one is imaginary. Stability away from Γ wasn't calculated. Intensities are areas, averaged over directions and for a mole of the formula as it's written. A relative one has the largest as 100, and is null where symmetry forbids the line. Brackets give the direction of the field that is absorbed. Only the main shares of the kinetic energy are given.", "The remaining notes are on the crystal's structure and ground state.", "In a chromate or an alkali metal's vanadate, the gap in r²SCAN can be too wide, as four were by 15 to 23% in our tests."], "caution": "Some of these results are doubtful; see the notes after them.", "structure": {"cell": {"a": 8.248, "c": 5.062}, "sites": [["Na", "4e", 0.1639, 0.6639, 0.4915], ["Zn", "2a", 0, 0, 0], ["V", "4e", 0.3548, 0.8548, 0.0776], ["O", "2c", 0, 0.5, 0.7975], ["O", "4e", 0.3526, 0.8526, 0.7527], ["O", "8f", 0.0954, 0.171, 0.7924]], "relaxed_in": "r²SCAN", "starting_structure": "a calculated one from the Materials Project"}, "values": {"infrared_active_lines": 28, "strongest_line_cm-1": null, "as_calculated_for_the_unstable_structure": {"strongest_line_cm-1": 782, "its_intensity_km_per_mol": 2693, "total_intensity_km_per_mol": 6884, "highest_polar_longitudinal_frequency_cm-1": 995, "lines": [{"frequency_cm-1": -52, "symmetry": "A2", "relative_intensity": null, "raman_active": false, "kinetic_energy": "Na 61%, O 36%"}, {"frequency_cm-1": -4, "symmetry": "B1", "relative_intensity": null, "raman_active": true, "kinetic_energy": "Na 80%"}, {"frequency_cm-1": 12, "symmetry": "E (⊥ c)", "relative_intensity": 0, "raman_active": true, "kinetic_energy": "O 49%, Na 28%"}, {"frequency_cm-1": 62, "symmetry": "A1", "relative_intensity": null, "raman_active": true, "kinetic_energy": "Na 82%, O 17%"}, {"frequency_cm-1": 67, "symmetry": "E (⊥ c)", "relative_intensity": 4, "raman_active": true, "kinetic_energy": "Na 63%, O 24%"}, {"frequency_cm-1": 76, "symmetry": "E (⊥ c)", "relative_intensity": 2, "raman_active": true, "kinetic_energy": "Na 74%, O 16%"}, {"frequency_cm-1": 92, "symmetry": "B2 (∥ c)", "relative_intensity": 4, "raman_active": true, "kinetic_energy": "Na 67%, O 25%"}, {"frequency_cm-1": 94, "symmetry": "B1", "relative_intensity": null, "raman_active": true, "kinetic_energy": "Zn 67%, O 16%"}, {"frequency_cm-1": 100, "symmetry": "E (⊥ c)", "relative_intensity": 0, "raman_active": true, "kinetic_energy": "V 33%, O 32%, Na 21%", "motion": "shifts V₂O₇ groups"}, {"frequency_cm-1": 113, "symmetry": "B1", "relative_intensity": null, "raman_active": true, "kinetic_energy": "O 62%, V 22%"}, {"frequency_cm-1": 117, "symmetry": "A1", "relative_intensity": null, "raman_active": true, "kinetic_energy": "O 49%, V 46%", "motion": "shifts V₂O₇ groups"}, {"frequency_cm-1": 126, "symmetry": "E (⊥ c)", "relative_intensity": 1, "raman_active": true, "kinetic_energy": "O 74%"}, {"frequency_cm-1": 132, "symmetry": "A2", "relative_intensity": null, "raman_active": false, "kinetic_energy": "O 45%, Na 36%, V 19%"}, {"frequency_cm-1": 140, "symmetry": "B2 (∥ c)", "relative_intensity": 1, "raman_active": true, "kinetic_energy": "O 35%, Zn 31%, Na 18%"}, {"frequency_cm-1": 140, "symmetry": "E (⊥ c)", "relative_intensity": 0, "raman_active": true, "kinetic_energy": "O 52%, Zn 37%"}, {"frequency_cm-1": 145, "symmetry": "A1", "relative_intensity": null, "raman_active": true, "kinetic_energy": "O 52%, V 28%, Na 20%", "motion": "bends V₂O₇ groups"}, {"frequency_cm-1": 161, "symmetry": "B2 (∥ c)", "relative_intensity": 0, "raman_active": true, "kinetic_energy": "O 42%, Zn 28%, V 16%", "motion": "bends V₂O₇ groups"}, {"frequency_cm-1": 188, "symmetry": "A2", "relative_intensity": null, "raman_active": false, "kinetic_energy": "O 89%", "motion": "bends V₂O₇ groups"}, {"frequency_cm-1": 197, "symmetry": "E (⊥ c)", "relative_intensity": 3, "raman_active": true, "kinetic_energy": "O 41%, Na 26%, V 17%"}, {"frequency_cm-1": 211, "symmetry": "A1", "relative_intensity": null, "raman_active": true, "kinetic_energy": "Na 87%"}, {"frequency_cm-1": 216, "symmetry": "E (⊥ c)", "relative_intensity": 0, "raman_active": true, "kinetic_energy": "Zn 37%, Na 28%, O 24%"}, {"frequency_cm-1": 216, "symmetry": "B1", "relative_intensity": null, "raman_active": true, "kinetic_energy": "O 97%", "motion": "bends V₂O₇ groups"}, {"frequency_cm-1": 219, "symmetry": "B2 (∥ c)", "relative_intensity": 4, "raman_active": true, "kinetic_energy": "Na 56%, O 33%"}, {"frequency_cm-1": 223, "symmetry": "A1", "relative_intensity": null, "raman_active": true, "kinetic_energy": "O 93%", "motion": "bends V₂O₇ groups"}, {"frequency_cm-1": 229, "symmetry": "E (⊥ c)", "relative_intensity": 5, "raman_active": true, "kinetic_energy": "O 48%, Na 37%"}, {"frequency_cm-1": 265, "symmetry": "B2 (∥ c)", "relative_intensity": 0, "raman_active": true, "kinetic_energy": "O 54%, Na 30%", "motion": "bends V₂O₇ groups"}, {"frequency_cm-1": 284, "symmetry": "E (⊥ c)", "relative_intensity": 5, "raman_active": true, "kinetic_energy": "O 81%", "motion": "bends V₂O₇ groups"}, {"frequency_cm-1": 314, "symmetry": "A2", "relative_intensity": null, "raman_active": false, "kinetic_energy": "O 64%, V 35%", "motion": "bends V₂O₇ groups"}, {"frequency_cm-1": 321, "symmetry": "B1", "relative_intensity": null, "raman_active": true, "kinetic_energy": "O 62%, V 36%", "motion": "bends V₂O₇ groups"}, {"frequency_cm-1": 337, "symmetry": "A1", "relative_intensity": null, "raman_active": true, "kinetic_energy": "O 82%, V 16%", "motion": "bends V₂O₇ groups"}, {"frequency_cm-1": 340, "symmetry": "E (⊥ c)", "relative_intensity": 6, "raman_active": true, "kinetic_energy": "O 73%, V 27%", "motion": "bends V₂O₇ groups"}, {"frequency_cm-1": 346, "symmetry": "B2 (∥ c)", "relative_intensity": 0, "raman_active": true, "kinetic_energy": "O 90%", "motion": "bends V₂O₇ groups"}, {"frequency_cm-1": 366, "symmetry": "E (⊥ c)", "relative_intensity": 0, "raman_active": true, "kinetic_energy": "O 82%, V 17%", "motion": "bends V₂O₇ groups"}, {"frequency_cm-1": 410, "symmetry": "B1", "relative_intensity": null, "raman_active": true, "kinetic_energy": "O 83%", "motion": "bends V₂O₇ groups"}, {"frequency_cm-1": 434, "symmetry": "A2", "relative_intensity": null, "raman_active": false, "kinetic_energy": "O 93%", "motion": "bends V₂O₇ groups"}, {"frequency_cm-1": 446, "symmetry": "E (⊥ c)", "relative_intensity": 5, "raman_active": true, "kinetic_energy": "O 78%, Zn 17%", "motion": "stretches Zn–O"}, {"frequency_cm-1": 483, "symmetry": "B2 (∥ c)", "relative_intensity": 3, "raman_active": true, "kinetic_energy": "O 82%", "motion": "bends V₂O₇ groups"}, {"frequency_cm-1": 500, "symmetry": "E (⊥ c)", "relative_intensity": 0, "raman_active": true, "kinetic_energy": "O 83%", "motion": "bends V₂O₇ groups"}, {"frequency_cm-1": 503, "symmetry": "A1", "relative_intensity": null, "raman_active": true, "kinetic_energy": "O 88%", "motion": "bends V₂O₇ groups"}, {"frequency_cm-1": 528, "symmetry": "A1", "relative_intensity": null, "raman_active": true, "kinetic_energy": "V 51%, O 49%", "motion": "stretches V–O symmetrically"}, {"frequency_cm-1": 538, "symmetry": "B2 (∥ c)", "relative_intensity": 1, "raman_active": true, "kinetic_energy": "V 52%, O 48%", "motion": "stretches V–O symmetrically"}, {"frequency_cm-1": 782, "symmetry": "E (⊥ c)", "relative_intensity": 100, "raman_active": true, "kinetic_energy": "O 75%, V 25%", "motion": "stretches V–O"}, {"frequency_cm-1": 831, "symmetry": "B1", "relative_intensity": null, "raman_active": true, "kinetic_energy": "O 69%, V 31%", "motion": "stretches V–O antisymmetrically"}, {"frequency_cm-1": 838, "symmetry": "E (⊥ c)", "relative_intensity": 67, "raman_active": true, "kinetic_energy": "O 67%, V 33%", "motion": "stretches V–O antisymmetrically"}, {"frequency_cm-1": 879, "symmetry": "E (⊥ c)", "relative_intensity": 2, "raman_active": true, "kinetic_energy": "O 87%", "motion": "stretches V–O antisymmetrically"}, {"frequency_cm-1": 897, "symmetry": "B2 (∥ c)", "relative_intensity": 7, "raman_active": true, "kinetic_energy": "O 81%, V 19%", "motion": "stretches V–O"}, {"frequency_cm-1": 900, "symmetry": "A1", "relative_intensity": null, "raman_active": true, "kinetic_energy": "O 81%, V 19%", "motion": "stretches V–O"}, {"frequency_cm-1": 922, "symmetry": "E (⊥ c)", "relative_intensity": 0, "raman_active": true, "kinetic_energy": "O 81%, V 19%", "motion": "stretches V–O"}, {"frequency_cm-1": 932, "symmetry": "A1", "relative_intensity": null, "raman_active": true, "kinetic_energy": "O 77%, V 23%", "motion": "stretches V–O"}, {"frequency_cm-1": 937, "symmetry": "B2 (∥ c)", "relative_intensity": 32, "raman_active": true, "kinetic_energy": "O 75%, V 25%", "motion": "stretches V–O"}, {"frequency_cm-1": 942, "symmetry": "A2", "relative_intensity": null, "raman_active": false, "kinetic_energy": "O 72%, V 28%", "motion": "stretches V–O antisymmetrically"}]}}, "ground_state": {"method": "r²SCAN", "program": "dft", "energy_above_hull_meV_per_atom": 12, "magnetic_order": "none"}, "notes_on_the_results": {"notes": ["No line or strength counts as a value, since the structure is unstable.", "The Born charges, as means over directions and each element's atoms, are 1.15 for Na, 2.21 for Zn, 3.35 for V and −1.60 for O. A line's dipole needn't follow from the mean Born charges, since their principal values run from 0.82 to 1.41 for Na, from 1.05 to 2.79 for Zn and from −4.38 to −0.63 for O.", "An imaginary frequency means that in r²SCAN the crystal would distort along that vibration. Moving the atoms along the vibration at 52i cm⁻¹ would lower the space group to P-4.", "The polar mode at 12 cm⁻¹ is so soft that a small error in the forces would move it far."]}, "run_times": {"this_property": ["r²SCAN DFPT Γ-point phonons, permittivity and Born charges with their ground state (24 atoms, 24 k-points, further k-points of its own for the field's response): 53 s on 16 vCPUs (AMD EPYC)."]}}